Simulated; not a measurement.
{"formula": "MoRh2Cu", "space_group": "Pmmn", "property": "electric field gradients and quadrupole couplings", "method": {"name": "r²SCAN", "program": "dft", "known_error": "In our tests on 74 crystals, 83 quadrupole couplings of various elements lay typically 10% from the measured ones, and within 25% four times in five, though small ones can be far off."}, "notes": ["The gradients are for atoms at rest. Vzz is the tensor's principal value of largest size. A coupling is the size of eQVzz/h, for the isotope's tabulated quadrupole moment Q (Stone, IAEA, INDC(NDS)-0833, 2021)."], "caution": "Some of these results are doubtful; see the notes after them.", "structure": {"origin_choice": 2, "cell": {"a": 4.324, "b": 5.44, "c": 4.616}, "sites": [["Mo", "2a", 0.25, 0.25, 0.1614], ["Rh", "4e", 0.25, 0.0022, 0.6819], ["Cu", "2b", 0.25, 0.75, 0.178]], "relaxed_in": "r²SCAN", "starting_structure": "a calculated one from the Alexandria database"}, "values": {"sites": {"Mo": {"Vzz_1e21_V_per_m2": 2.37, "asymmetry": 0.55, "isotope": "95Mo", "quadrupole_coupling_size_MHz": 1.26, "highest_NQR_line_MHz": 0.359}, "Rh": {"Vzz_1e21_V_per_m2": -2.69, "asymmetry": 0.11}, "Cu": {"Vzz_1e21_V_per_m2": 1.63, "asymmetry": 0.31, "Vzz_axis": "along b (towards a neighbouring Mo)", "isotope": "63Cu", "quadrupole_coupling_size_MHz": 8.67, "highest_NQR_line_MHz": 4.41}}}, "ground_state": {"method": "r²SCAN", "program": "dft", "energy_above_hull_meV_per_atom": 43, "magnetic_order": "none"}, "notes_on_the_results": {"notes": ["By Löwdin's projections, Cu's d orbitals hold 9.65 electrons, and dxy + dx²−y² − (dxz + dyz)/2 − dz² is +0.02, with z along the axis of Vzz. These counts move charge from anions to cations, so they compare only between sites with like neighbours, and to about 0.03 electron. A positive imbalance makes Vzz more positive, but uneven p orbitals, which aren't counted, often outweigh it.", "At Mo and Rh, a coarser mesh of k-points may change the gradient by up to a quarter, or by 0.04 × 10²¹ V/m² where it is small."]}, "run_times": {"this_property": ["r²SCAN single point with electric field gradients, 2 runs (8 atoms): 12 s (1,760 k-points) and 27 s (3,640 k-points) on 16 vCPUs (AMD EPYC).", "r²SCAN single point (8 atoms, 864 k-points): 26 s on 4 vCPUs (AMD EPYC).", "Together these used 12 vCPU-minutes."]}}